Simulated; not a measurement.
{"formula": "Ba4ZrV3O12", "space_group": "C2", "property": "electric field gradients and quadrupole couplings", "method": {"name": "r²SCAN+U (U = 1 eV on V)", "program": "dft", "known_error": "In our tests on 74 crystals, none a known magnet or with a U, 83 quadrupole couplings lay typically 10% from the measured ones, but small ones can be far off, and in four salts with nearly degenerate d orbitals Fe's Mössbauer splittings were mostly 1.6 to 3 times too large."}, "notes": ["The gradients are for atoms at rest. Vzz is the tensor's principal value of largest size. A coupling is the size of eQVzz/h, for the isotope's tabulated quadrupole moment Q (Stone, IAEA, INDC(NDS)-0833, 2021). A site's number counts its element's sites in the structure's order.", "The gradients are those of the magnetic state, whose order, uneven filling of the orbitals or slight distortion can give a site a gradient or an asymmetry that the structure's symmetry forbids. Where it makes a site's atoms differ, the largest is given. An NQR line leaves out the hyperfine field of that order, which would split it.", "The remaining notes are on the crystal's structure and ground state.", "r²SCAN+U can choose the wrong magnetic order, or give one to a crystal that really has none.", "A U can give moments to a compound with one d electron that really has none, as it does the metal SrVO₃, and VO₂, whose ions really pair.", "With a U, an order of the d orbitals can distort a crystal far more than it really does."], "caution": "Some of these results are doubtful; see the notes after them.", "values": {"sites": {"Ba1": {"Vzz_1e21_V_per_m2": 4.72, "asymmetry": 0.33, "isotope": "137Ba", "quadrupole_coupling_size_MHz": 27.0, "highest_NQR_line_MHz": 13.7}, "Ba2": {"Vzz_1e21_V_per_m2": 1.51, "asymmetry": 0.23, "isotope": "137Ba", "quadrupole_coupling_size_MHz": 8.61, "highest_NQR_line_MHz": 4.34}, "Zr": {"Vzz_1e21_V_per_m2": -2.72, "asymmetry": 0.57, "isotope": "91Zr", "quadrupole_coupling_size_MHz": 11.6, "highest_NQR_line_MHz": 3.29}, "V1": {"Vzz_1e21_V_per_m2": -4.88, "asymmetry": 0.92, "Vzz_axis": "at 58° to its shortest bond (to O)", "isotope": "51V", "quadrupole_coupling_size_MHz": 6.13, "highest_NQR_line_MHz": 1.19}, "V2": {"Vzz_1e21_V_per_m2": 2.15, "asymmetry": 0.42, "Vzz_axis": "towards a neighbouring O", "isotope": "51V", "quadrupole_coupling_size_MHz": 2.7, "highest_NQR_line_MHz": 0.568}, "O1": {"Vzz_1e21_V_per_m2": 1.02, "asymmetry": 0.44, "isotope": "17O", "quadrupole_coupling_size_MHz": 0.632, "highest_NQR_line_MHz": 0.183}, "O2": {"Vzz_1e21_V_per_m2": 2.01, "asymmetry": 0.81, "isotope": "17O", "quadrupole_coupling_size_MHz": 1.25, "highest_NQR_line_MHz": 0.34}, "O3": {"Vzz_1e21_V_per_m2": 2.58, "asymmetry": 0.77, "isotope": "17O", "quadrupole_coupling_size_MHz": 1.6, "highest_NQR_line_MHz": 0.438}, "O4": {"Vzz_1e21_V_per_m2": -2.54, "asymmetry": 0.4, "isotope": "17O", "quadrupole_coupling_size_MHz": 1.57, "highest_NQR_line_MHz": 0.458}, "O5": {"Vzz_1e21_V_per_m2": -2.2, "asymmetry": 0.98, "isotope": "17O", "quadrupole_coupling_size_MHz": 1.36, "highest_NQR_line_MHz": 0.362}, "O6": {"Vzz_1e21_V_per_m2": 2.14, "asymmetry": 0.74, "isotope": "17O", "quadrupole_coupling_size_MHz": 1.33, "highest_NQR_line_MHz": 0.366}}}, "structure": {"cell": {"a": 10.052, "b": 5.797, "c": 9.961, "beta": 108.31}, "sites": [["Ba", "4c", 0.1315, 0, 0.3942], ["Ba", "4c", 0.2164, 0.4836, 0.1519], ["Zr", "2a", 0, 0.9873, 0], ["V", "2b", 0, 0.5155, 0.5], ["V", "4c", 0.0951, 0.4828, 0.7712], ["O", "4c", 0.0395, 0.7166, 0.867], ["O", "4c", 0.0437, 0.2343, 0.8737], ["O", "4c", 0.1081, 0.4869, 0.38], ["O", "4c", 0.1211, 0.7264, 0.6284], ["O", "4c", 0.1219, 0.2792, 0.6363], ["O", "4c", 0.2116, 0.9767, 0.1187]], "relaxed_in": "r²SCAN+U (U = 1 eV on V)", "starting_structure": "a calculated one from the Open Quantum Materials Database"}, "ground_state": {"method": "r²SCAN+U", "program": "dft", "energy_above_hull_meV_per_atom": 44, "magnetic_order": "antiferromagnetic"}, "notes_on_the_results": {"notes": ["By Löwdin's projections, V1's d orbitals hold 3.25 electrons, and dxy + dx²−y² − (dxz + dyz)/2 − dz² is −0.23, with z along the axis of Vzz; V2's d orbitals hold 3.19 electrons, and dxy + dx²−y² − (dxz + dyz)/2 − dz² is +0.53, with z along the axis of Vzz. These counts move charge from anions to cations, so they compare only between sites with like neighbours, and to about 0.03 electron. A positive imbalance makes Vzz more positive, but uneven p orbitals, which aren't counted, often outweigh it.", "Where the asymmetry is near 1, Vzz's sign and axis say little.", "The remaining notes are on the crystal's structure and ground state.", "The crystal's relaxation began in space group R-3m with 20 atoms in the primitive cell, and didn't keep that symmetry.", "The lowest calculated mixture of competing phases rests on the fitted energy of V, with which that metal's compounds are usually off by 0.1 eV for each of its atoms, and seldom by over 0.3. Alloys and other metal-rich compounds of V are left out in r²SCAN+U, and one of them might lower the mixture.", "Against the structure on which the magnetic orders were first compared, the lowest one's relaxation strains the crystal by up to 1.2% and shifts atoms by up to 0.11 Å.", "The electrons with a U may settle in several states, and this is the lowest that a search found in this cell."]}, "run_times": {"this_property": ["r²SCAN+U single point with electric field gradients (40 atoms, 96 k-points, spin-polarised): 3.4 min on 16 vCPUs (AMD EPYC).", "r²SCAN+U single point (40 atoms, 96 k-points, spin-polarised): 4.0 min on 16 vCPUs (AMD EPYC).", "Together these used 2.0 vCPU-hours."]}}